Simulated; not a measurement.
{"formula": "C7H6N4Zn", "space_group": "C2/c", "property": "effective masses", "method": {"name": "r²SCAN+rVV10 without spin–orbit coupling or phonons, as the bare bands' conductivity masses, averaged over each edge's carriers at 300 K", "program": "The DFT code and BoltzTraP2 26.3.1", "known_error": "We have no test on bands as narrow as its holes', whose masses depend strongly on the functional, and whose real carriers often hop as small polarons, while in our tests the electrons' masses of 12 semiconductors were 8% off HSE06's."}, "notes": ["A carrier's mass is the harmonic mean over directions.", "The distance to the next band is the least at one k-point, among the states within 0.1 eV of the edge.", "A density-of-states mass gives the effective density of states at 300 K, and can lie under the conductivity mass where a band isn't parabolic.", "Coordinates of k are in the reciprocal axes of the conventional cell.", "The remaining notes are on the crystal's structure and ground state.", "The gap in r²SCAN+rVV10 is typically 20 to 30% too narrow, by our tests."], "values": {"electron_mass_mₑ": 2.6, "electron_masses_by_direction_mₑ": {"at 18° from the normal to the bc plane": 2.2, "along b": 2.5, "at 18° from c": 3.4}, "electron_mass_within_layers_mₑ": 2.7, "electron_density_of_states_mass_mₑ": 2.4, "effective_density_of_conduction_states_at_300_K_per_cm3": 9.1e+19, "conduction_bottom_at": "zone-boundary point k = (0, 1, 0)", "distance_to_the_next_conduction_band_eV": 0.13, "hole_mass_mₑ": 6.2, "hole_masses_by_direction_mₑ": {"at 6° from the normal to the bc plane": 2.9, "at 6° from c": 10, "along b": 21}, "hole_mass_within_layers_mₑ": 4.6, "hole_density_of_states_mass_mₑ": 8.9, "effective_density_of_valence_states_at_300_K_per_cm3": 6.7e+20, "valence_top_at": "near k = (0.44, 0.93, −0.38)", "distance_to_the_next_valence_band_eV": 0.08}, "structure": {"cell": {"a": 9.575, "b": 14.187, "c": 7.054, "beta": 118.6}, "sites": [["Zn", "4e", 0, 0.0217, 0.25], ["C", "4e", 0, 0.7179, 0.25], ["C", "8f", 0.1469, 0.3407, 0.8223], ["C", "8f", 0.2166, 0.4009, 0.9999], ["C", "8f", 0.2445, 0.3495, 0.7278], ["N", "8f", 0.1353, 0.0904, 0.1579], ["N", "8f", 0.1538, 0.0582, 0.9901], ["H", "8f", 0.0128, 0.2358, 0.8813], ["H", "8f", 0.1804, 0.4171, 0.12], ["H", "8f", 0.2337, 0.317, 0.5827]], "relaxed_in": "r²SCAN+rVV10", "starting_structure": "a measured one from the Crystallography Open Database"}, "ground_state": {"method": "r²SCAN+rVV10", "program": "dft", "energy_above_hull_meV_per_atom": 208, "magnetic_order": "none"}, "run_times": {"this_property": ["r²SCAN+rVV10 single point with band energies, 6 runs (36 atoms, 24 k-points): from 7 s (bands at 1 k-point) to 45 s (bands at 320 k-points) on 16 vCPUs (AMD EPYC), summing to 2.7 min.", "BoltzTraP2, band interpolation and Boltzmann transport (36 atoms, 5 bands, 533 irreducible k-points): 4 s on 4 vCPUs (AMD EPYC).", "Together these used 43 vCPU-minutes."]}}